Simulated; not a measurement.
{"material": "amorphous SiO₂/largely crystalline HfO₂ with an oxide layer of Lu", "family": "dipole layers between amorphous silica and largely crystalline hafnia", "design": {"dopant": "Lu", "codopant": null, "share": 50}, "added_cations_1e14_per_cm2": {"Lu": 7.26}, "method": "Learned potentials made this structure. NEP89 quenched the two films, and PET-MAD relaxed them, and then, with every mass set to 25 u, melted the middle of the stack at 5000 K, held it at 3200 K for 4.5 ps, cooled it to 1400 K in 9 ps and then to 100 K, and relaxed it. r²SCAN at 500 eV (PAW, Γ point, dipole correction) then relaxed it for up to 12 steps, towards 0.12 eV/Å. Atoms tagged 0 stayed where the potentials put them, and those tagged 2 moved as one body. The undoped stacks' and crystalline oxides' values were calculated beforehand in the DFT code, with the same PAW files. A threshold shift is the vacuum step of a blank, which is the same stack with a layer of HfO₂, less this stack's.", "check_against_measurements": "This method missed its check: for six elements, differences between mean shifts were 0.32 V off, where 0.25 was allowed and predicting no change gives 0.44. That supports a large change's direction, and not its size. The other quantities are unchecked. No measured shift was compared for Lu.", "limits": "There is no silicon channel, gate metal or fixed charge, and the layer was put at the interface by hand. The potentials have no explicit long-range electrostatics. PET-MAD's energies favour large dipoles more than r²SCAN's do, so it probably exaggerates differences between layers. The slab's free faces can set its gap. The melt's height is fixed by an assumed volume for each oxide, which the added thickness mostly repeats.", "note": "This is one small glass. Its step scatters from glass to glass by 0.6 to 1.2 V, depending on the layer, so only the mean of many is a prediction. A state's shares are as the DFT code divides it among the atoms, and another division would give other shares.", "zero_of_the_shifts": "The blank only adds HfO₂ to HfO₂, which should shift nothing, yet its vacuum step lies 0.26 ± 0.05 V from that of the stack with no layer, for an unknown cause. So the zero of these shifts is unsure by about that much, and those from the blank were mostly more negative than the measured ones. This layer's mean shift is negative from the blank and positive from the stack with no layer, so the calculation doesn't show which way it moves a threshold.", "threshold_shift_of_all_cells_V": {"mean": -0.252, "standard_error": 0.076, "cells": 128, "mean_from_the_stack_with_no_layer": 0.013}, "r2SCAN": {"vacuum_step_hafnia_less_silica_eV": -1.2, "slab_gap_eV": 4.379, "highest_filled_state_shares": {"Si": 0.03, "O": 0.91, "Hf": 0.0, "Lu": 0.06}, "lowest_empty_state_shares": {"Si": 0.01, "O": 0.47, "Hf": 0.47, "Lu": 0.05}, "threshold_shift_V": -0.28, "largest_force_left_eV_per_angstrom": 0.112, "dopants": {"Lu": {"effective_coordination_number": 5.21, "oxygen_bond_angstrom": 2.199, "share_of_its_oxygens_on_Si": 0.48, "share_of_its_oxygens_on_Hf": 0.65}}, "Si_O_Si_bridges": 41, "oxygens_on_one_Si": 14, "O_O_bonds": 0}, "structure_from_the_learned_potentials": {"cell_angstrom": [10.5, 10.5, 29.0], "elements": "Si O Si O O O O O O Si O O Si O O O Si O O O Si O O O Si O O O O O Si O Si Si Si Si Si Si O O O O O Si Si O O O Si O O Si O Si Si O O Si O Si O O O O Si O O O O O Si O O Hf O O O O O O O O Hf Hf O Hf O O Hf O O O O O O O O O Hf Hf Hf Hf Hf Hf Hf O Hf O O O O O Hf Hf Hf Hf O O O Hf O O O Hf O O O Hf O O O O O Hf Hf O O O O Hf O Hf O O O Lu Lu O O O Lu O Lu Lu O Lu O Lu Lu O O O O O", "tags": "00101001100001000111111100000101000011100011011011010110011001000110111021122122111211212121211222121211122111121121221122221122221212211212122111111111111111111111", "positions_angstrom": [[4.132, 8.754, 5.958], [2.688, 8.373, 5.256], [8.054, 8.232, 14.359], [7.721, 10.191, 6.319], [8.382, 5.612, 11.956], [3.812, 10.216, 6.566], [1.936, 1.716, 6.076], [4.269, 2.509, 10.329], [4.554, 9.077, 12.209], [5.612, 3.394, 6.67], [0.353, 2.418, 8.166], [10.269, 0.332, 6.672], [8.254, 7.881, 8.493], [9.728, 2.94, 10.368], [8.756, 3.938, 7.928], [3.432, 5.638, 8.376], [9.342, 2.672, 8.76], [9.144, 1.557, 15.748], [2.036, 8.729, 11.757], [6.926, 2.956, 10.651], [3.374, 9.025, 10.966], [5.212, 4.903, 10.256], [1.496, 4.219, 11.42], [1.5, 6.362, 10.118], [0.407, 1.832, 6.628], [3.043, 1.366, 8.346], [9.001, 9.326, 8.476], [4.945, 4.82, 6.247], [0.233, 7.231, 5.578], [1.209, 6.402, 12.911], [9.237, 6.753, 6.016], [3.561, 7.932, 9.764], [8.638, 3.799, 6.302], [2.546, 6.866, 9.001], [3.883, 5.871, 6.821], [1.753, 7.31, 6.104], [1.859, 5.784, 11.593], [5.384, 2.744, 13.55], [3.57, 10.5, 10.383], [9.83, 2.774, 5.801], [2.514, 5.866, 5.926], [5.71, 3.415, 8.274], [1.682, 1.784, 10.689], [9.111, 0.018, 16.314], [7.04, 8.724, 6.1], [5.111, 4.143, 12.741], [9.147, 7.072, 14.59], [8.46, 1.379, 8.282], [5.58, 3.372, 9.873], [10.42, 2.698, 12.782], [4.424, 7.41, 6.846], [7.588, 6.983, 11.628], [5.634, 8.903, 5.296], [4.957, 5.438, 11.733], [0.657, 2.855, 11.326], [9.16, 6.843, 7.639], [8.917, 5.226, 5.588], [3.114, 1.456, 9.942], [7.911, 7.462, 10.061], [3.354, 1.25, 6.777], [6.888, 8.104, 7.622], [7.786, 6.414, 18.182], [7.098, 3.296, 6.005], [4.581, 2.198, 6.266], [8.854, 0.055, 7.432], [5.178, 1.245, 12.924], [8.591, 9.608, 15.069], [1.863, 7.658, 7.723], [6.008, 6.632, 11.952], [3.456, 6.005, 11.95], [4.655, 10.242, 13.38], [8.114, 7.74, 5.353], [9.119, 1.432, 23.69], [6.643, 1.153, 18.462], [8.066, 3.18, 17.973], [6.31, 1.43, 23.74], [9.12, 4.934, 23.687], [2.358, 6.695, 18.024], [1.38, 3.181, 21.928], [3.875, 8.431, 23.691], [3.17, 8.366, 20.103], [2.516, 4.906, 20.022], [9.143, 6.734, 19.597], [10.414, 10.179, 23.316], [6.277, 1.488, 16.495], [3.8, 3.243, 19.519], [3.87, 1.437, 23.686], [8.039, 8.471, 20.147], [7.747, 1.432, 22.217], [0.411, 3.115, 17.845], [3.911, 6.68, 21.731], [10.305, 8.298, 19.052], [9.126, 8.433, 23.69], [5.488, 10.207, 18.977], [5.06, 5.031, 19.881], [3.867, 4.935, 23.691], [6.309, 4.93, 23.741], [3.905, 3.188, 21.731], [1.256, 4.992, 17.965], [5.164, 6.681, 23.316], [5.017, 7.98, 16.206], [2.498, 4.932, 22.215], [9.414, 3.121, 19.511], [6.536, 4.802, 18.601], [3.759, 6.549, 19.472], [6.63, 3.182, 21.927], [10.417, 6.681, 23.312], [7.914, 4.783, 20.109], [10.359, 5.014, 19.494], [5.677, 2.845, 18.971], [8.241, 10.39, 17.738], [9.156, 3.18, 21.733], [7.562, 2.926, 15.888], [1.398, 1.271, 17.9], [7.747, 4.932, 22.216], [3.604, 10.268, 19.547], [9.159, 10.18, 21.732], [1.06, 4.932, 23.738], [3.261, 4.136, 17.758], [9.316, 10.01, 19.59], [1.06, 1.43, 23.744], [6.316, 8.433, 23.742], [6.633, 10.18, 21.924], [5.159, 3.182, 23.314], [1.697, 4.549, 15.641], [7.944, 1.349, 20.046], [6.635, 6.683, 21.93], [5.167, 10.18, 23.315], [1.383, 10.182, 21.928], [3.91, 10.178, 21.733], [6.442, 4.601, 16.443], [9.16, 6.683, 21.73], [10.391, 1.28, 19.464], [2.502, 8.433, 22.216], [2.496, 1.432, 22.217], [1.827, 1.541, 15.943], [3.506, 1.425, 17.982], [1.386, 6.683, 21.922], [4.454, 2.866, 14.877], [10.41, 3.18, 23.317], [5.422, 9.7, 14.718], [7.751, 8.432, 22.218], [1.066, 8.43, 23.739], [0.082, 10.249, 16.913], [3.147, 10.362, 13.987], [2.641, 8.185, 13.672], [0.404, 2.81, 15.057], [1.323, 8.017, 15.254], [1.817, 10.001, 18.695], [7.824, 8.22, 12.737], [3.942, 0.792, 15.932], [7.008, 2.882, 13.86], [0.492, 6.183, 14.861], [8.261, 5.996, 16.198], [10.378, 6.225, 17.039], [3.903, 4.727, 15.854], [5.078, 6.696, 17.822], [1.328, 8.426, 17.338], [8.273, 3.573, 12.107], [3.999, 6.785, 15.046], [9.148, 4.203, 15.284], [6.914, 7.615, 15.391], [2.711, 1.576, 20.171], [3.643, 9.258, 16.831]]}, "structure_after_r2SCAN": {"cell_angstrom": [10.5, 10.5, 29.0], "elements": "Si O Si O O O O O O Si O O Si O O O Si O O O Si O O O Si O O O O O Si O Si Si Si Si Si Si O O O O O Si Si O O O Si O O Si O Si Si O O Si O Si O O O O Si O O O O O Si O O Hf O O O O O O O O Hf Hf O Hf O O Hf O O O O O O O O O Hf Hf Hf Hf Hf Hf Hf O Hf O O O O O Hf Hf Hf Hf O O O Hf O O O Hf O O O Hf O O O O O Hf Hf O O O O Hf O Hf O O O Lu Lu O O O Lu O Lu Lu O Lu O Lu Lu O O O O O", "tags": "00101001100001000111111100000101000011100011011011010110011001000110111021122122111211212121211222121211122111121121221122221122221212211212122111111111111111111111", "positions_angstrom": [[4.132, 8.754, 5.958], [2.688, 8.373, 5.256], [7.932, 8.089, 14.198], [7.721, 10.191, 6.319], [8.35, 5.533, 11.859], [3.812, 10.216, 6.566], [1.936, 1.716, 6.076], [4.269, 2.481, 10.329], [4.522, 8.929, 12.089], [5.612, 3.394, 6.67], [0.353, 2.418, 8.166], [10.269, 0.332, 6.672], [8.254, 7.881, 8.493], [9.726, 2.908, 10.357], [8.756, 3.938, 7.928], [3.432, 5.638, 8.376], [9.342, 2.672, 8.76], [9.019, 1.372, 15.546], [1.976, 8.707, 11.582], [6.912, 2.941, 10.659], [3.358, 8.988, 10.872], [5.183, 4.876, 10.217], [1.516, 4.119, 11.335], [1.453, 6.306, 10.032], [0.407, 1.832, 6.628], [3.043, 1.366, 8.346], [9.001, 9.326, 8.476], [4.945, 4.82, 6.247], [0.233, 7.231, 5.578], [1.092, 6.327, 12.747], [9.237, 6.753, 6.016], [3.599, 7.892, 9.704], [8.638, 3.799, 6.302], [2.546, 6.866, 9.001], [3.883, 5.871, 6.821], [1.753, 7.31, 6.104], [1.807, 5.693, 11.481], [5.205, 2.607, 13.367], [3.623, 10.459, 10.322], [9.83, 2.774, 5.801], [2.514, 5.866, 5.926], [5.71, 3.415, 8.274], [1.69, 1.681, 10.681], [9.008, -0.161, 16.107], [7.04, 8.724, 6.1], [4.901, 4.066, 12.68], [9.008, 6.915, 14.412], [8.46, 1.379, 8.282], [5.577, 3.348, 9.865], [10.429, 2.594, 12.722], [4.424, 7.41, 6.846], [7.529, 6.886, 11.544], [5.634, 8.903, 5.296], [4.88, 5.379, 11.689], [0.662, 2.764, 11.277], [9.16, 6.843, 7.639], [8.917, 5.226, 5.588], [3.132, 1.415, 9.934], [7.858, 7.402, 10.01], [3.354, 1.25, 6.777], [6.888, 8.104, 7.622], [7.597, 6.167, 17.925], [7.098, 3.296, 6.005], [4.581, 2.198, 6.266], [8.854, 0.055, 7.432], [5.026, 1.103, 12.751], [8.477, 9.458, 14.867], [1.863, 7.658, 7.723], [5.974, 6.514, 11.966], [3.386, 5.992, 11.852], [4.571, 10.092, 13.243], [8.114, 7.74, 5.353], [8.953, 1.162, 23.387], [6.499, 0.895, 18.202], [7.911, 2.957, 17.693], [6.144, 1.159, 23.437], [8.954, 4.664, 23.384], [2.205, 6.422, 17.736], [1.214, 2.91, 21.625], [3.709, 8.16, 23.388], [3.028, 8.094, 19.786], [2.359, 4.639, 19.73], [8.999, 6.478, 19.286], [10.248, 9.908, 23.014], [6.122, 1.273, 16.238], [3.667, 2.974, 19.242], [3.704, 1.166, 23.383], [7.906, 8.214, 19.84], [7.581, 1.161, 21.914], [0.234, 2.87, 17.542], [3.745, 6.41, 21.428], [10.184, 8.036, 18.797], [8.96, 8.162, 23.387], [5.376, 9.931, 18.703], [4.912, 4.772, 19.609], [3.701, 4.664, 23.388], [6.143, 4.66, 23.438], [3.739, 2.917, 21.428], [1.097, 4.739, 17.724], [4.998, 6.411, 23.014], [4.889, 7.828, 16.003], [2.333, 4.662, 21.912], [9.246, 2.876, 19.243], [6.383, 4.534, 18.336], [3.61, 6.274, 19.185], [6.464, 2.911, 21.624], [10.251, 6.411, 23.009], [7.76, 4.517, 19.823], [10.211, 4.743, 19.254], [5.544, 2.579, 18.727], [8.105, 10.17, 17.49], [8.99, 2.91, 21.43], [7.406, 2.69, 15.645], [1.28, 1.06, 17.715], [7.581, 4.661, 21.913], [3.48, 10.001, 19.265], [8.993, 9.909, 21.43], [0.894, 4.661, 23.435], [3.124, 3.868, 17.496], [9.204, 9.749, 19.312], [0.894, 1.16, 23.441], [6.15, 8.162, 23.439], [6.467, 9.91, 21.622], [4.993, 2.911, 23.012], [1.567, 4.382, 15.446], [7.789, 1.103, 19.766], [6.469, 6.412, 21.627], [5.001, 9.909, 23.012], [1.217, 9.911, 21.625], [3.744, 9.908, 21.431], [6.267, 4.367, 16.175], [8.994, 6.412, 21.427], [10.229, 1.055, 19.217], [2.336, 8.162, 21.914], [2.33, 1.161, 21.914], [1.714, 1.326, 15.76], [3.407, 1.182, 17.77], [1.22, 6.413, 21.62], [4.274, 2.688, 14.697], [10.244, 2.91, 23.014], [5.323, 9.563, 14.585], [7.586, 8.161, 21.915], [0.9, 8.159, 23.437], [-0.038, 10.046, 16.716], [3.052, 10.196, 13.822], [2.5, 8.049, 13.501], [0.301, 2.638, 14.948], [1.183, 7.836, 15.074], [1.644, 9.79, 18.516], [7.741, 8.159, 12.589], [3.821, 0.643, 15.731], [6.822, 2.718, 13.658], [0.35, 6.01, 14.672], [8.073, 5.764, 15.937], [10.165, 5.949, 16.833], [3.806, 4.604, 15.655], [4.892, 6.43, 17.518], [1.241, 8.221, 17.143], [8.285, 3.501, 12.142], [3.872, 6.674, 14.821], [8.95, 4.0, 14.918], [6.779, 7.449, 15.199], [2.526, 1.324, 19.878], [3.492, 9.067, 16.676]]}, "run_times": ["melt and quench of 2 cells with the learned potential PET-MAD, 64 runs (164 atoms): 2,737 to 4,659 s each on 4 vCPUs (AMD EPYC, Intel Xeon).", "r²SCAN relaxation, 128 runs (164 atoms): 130 to 1,307 s each on 16 vCPUs (AMD EPYC, Intel Xeon).", "HSE06 single point, 4 runs (164 atoms): 473 to 563 s each on 16 vCPUs (AMD EPYC)."]}